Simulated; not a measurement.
{"formula": "Na2ZrI6", "space_group": "R-3", "property": "refractive index and optical absorption", "method": {"name": "r²SCAN+rVV10 by independent particles, moved to HSE06's gap, without excitons, local fields, phonons or spin–orbit coupling", "program": "dft", "known_error": "In our tests on 54 crystals with direct gaps over 1.2 eV, it missed the refractive index measured below the gap by 3% on average, while Abbe numbers were about a quarter too high, and absorption near the edge was often only half the measured."}, "notes": ["Local fields would lower the index and the absorption most for light polarised perpendicular to its layers. In our tests on four layered semiconductors, that index less the one within the layers was 0.2 to 0.6 too high, so a large birefringence may be half the real one, and a small one many times too small or of the wrong sign. If p, d or f levels of I form a band edge, spin–orbit coupling mixes them, which can brighten a weak or forbidden transition, though not one that parity forbids, and can shrink the spread between polarisations.", "The onsets share the error of HSE06's gap. In our tests on 150 semiconductors to which it gave 1 to 4 eV, HSE06 missed the measured gap by 0.3 eV on average, and was up to about 1 eV too narrow in ionic ones.", "The remaining notes are on the crystal's structure and ground state.", "The gap of a halide in r²SCAN+rVV10 is typically 25 to 35% too narrow, by our tests.", "With spin–orbit coupling a gap in r²SCAN+rVV10 is usually too narrow, so it needn't be nearer the real one than the gap without."], "caution": "Some of these results are doubtful; see the notes after them.", "values": {"refractive_index_at_long_wavelengths": 2.17, "electronic_permittivity": 4.69, "refractive_index_at_589_nm": 2.37, "refractive_index_at_589_nm_by_polarisation": {"across c": 2.35, "along c": 2.41}, "birefringence_at_long_wavelengths": 0.028, "birefringence_at_589_nm": 0.061, "abbe_number": null, "onset_of_direct_absorption_at_1_per_μm_eV": 2.73, "onset_above_band_gap_eV": 0.09, "onset_of_direct_absorption_at_10_per_μm_eV": 2.94, "direct_absorption_at_589_nm_per_μm": 0, "efficiency_of_an_ideal_solar_cell_0.5_μm_thick_by_direct_absorption_percent": 8.1}, "structure": {"cell": {"a": 7.599, "c": 20.29}, "sites": [["Na", "6c", 0, 0, 0.3282], ["Zr", "3a", 0, 0, 0], ["I", "18f", 0.011, 0.3107, 0.0842]], "relaxed_in": "r²SCAN+rVV10", "starting_structure": "a calculated one, made by putting other elements into a structure from the Materials Project or the Crystallography Open Database and relaxing it with the learned potential PET-OMat"}, "ground_state": {"method": "r²SCAN+rVV10", "program": "dft", "energy_above_hull_meV_per_atom": 0, "magnetic_order": "none"}, "notes_on_the_results": {"notes": ["Every transition is moved up by 0.58 eV, which makes the least direct gap 2.67 eV, as in HSE06. The band gap in HSE06 is 2.64 eV, and without phonons nothing is absorbed between the two.", "The transition across r²SCAN+rVV10's least direct gap, at Γ, is weak: its Kane energy 2|p|²/m is 0.55 eV, as a mean over polarisations (0.00 across c and 1.6 along c). The first transition at that point whose mean Kane energy is 1 eV or more lies 0.39 eV higher.", "Some polarisation reaches 1 per μm at 2.68 eV, and at 2.85 eV all of them do, a spread of 0.18 eV. By axis, it is first reached at 2.85 eV across c and 2.68 eV along c.", "Up to 10 eV, the mean ε₂, smoothed by 0.1 eV, has 5 peaks, of which the lowest in energy and the most prominent are 6.4 at 3.2 eV, 4.2 at 5.1 eV, 5.8 at 7.8 eV and 5.6 at 8.8 eV.", "The mean index rises by 0.2608 from 656 to 486 nm, for an Abbe number of 5.3, which doesn't count, since the crystal absorbs at or near those wavelengths.", "Sunlight (AM1.5G) offers 4.6 mA/cm² above the band gap of 2.64 eV, of which a film 500 nm thick on a mirror, with no reflection at its front, absorbs 3.8. With only the radiative loss of a perfect absorber with that gap, a film's efficiency would be 8.1%.", "Spin–orbit coupling, which is left out, narrows the least direct gap by 0.32 eV, and may move the onsets by as much. A solar cell's efficiency could be far from this one.", "The remaining notes are on the crystal's structure and ground state.", "Learned potentials relaxed some other structures of this formula and put them higher, and DFT didn't calculate them, so one may still be lower."]}, "run_times": {"this_property": ["HSE06 single point with band energies (9 atoms, 3×3×3 k-mesh, bands at 3 k-points): 17 s on 16 vCPUs (AMD EPYC).", "r²SCAN+rVV10 single point with independent-particle optics (9 atoms, 4×4×4 k-mesh, 129 bands, k·p interpolation between the k-points): 60 s on 4 vCPUs (Intel Xeon).", "r²SCAN+rVV10 single point with independent-particle optics (9 atoms, 4×4×4 k-mesh, 1 k-point for the optics, 25 empty bands): 41 s on 4 vCPUs (Intel Xeon).", "Together these used 11 vCPU-minutes."]}}